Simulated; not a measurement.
{"series": "MoH2(cyclo[CCHCHCHCH])(Cp)* → MoH2(Cp)* + cyclo[CCHCHCHCH]* (Cp is cyclopentadienyl, C5H5), on the clean faces of conductors", "what_changes": "the face", "about": "These values are gathered from the members' own records, and the series may have further members that aren't given here. A pair of members is compared in the methods that have both. The methods disagree on it if two put it in opposite orders, each by more than any stated margin, and it's otherwise too close to tell if one is within that margin. Signs are counted likewise. A percentage is null where the mean size is within the margin. Agreement between methods doesn't show that they're right.", "quantities": [{"quantity": "the reaction's energy, in eV", "methods_and_checks": ["Plane-wave PAW DFT. rev-vdW-DF2 made the structures and vibrations, from starts that learned potentials proposed, and r²SCAN+rVV10, optB88-vdW and RPBE are single points on those structures. optB88-vdW is close kin to rev-vdW-DF2, so their agreement shows little, and RPBE has no dispersion, so it binds large fragments too weakly. A star marks what is adsorbed. Each fragment is alone in its cell on a clean face, where a film that grows is crowded and rough. Energies are electronic, with no zero-point energy unless they say so. Against 9 binding energies of H, O and small molecules on Ru, Rh and Ir, derived from measurements, the mean absolute error was 0.33 eV (29% of the mean size) in rev-vdW-DF2, 0.49 (43%) in r²SCAN+rVV10, 0.33 (29%) in optB88-vdW and 0.29 (25%) in RPBE. In rev-vdW-DF2, all of them were too strong. RPBE's error is mostly that of NH₃ and two alkanes, which it binds too weakly or not at all. In rev-vdW-DF2, 7 differences between them of over 0.2 eV (0.61 on average) were 25% off, and 100% had the right sign. So rev-vdW-DF2 missed our pass mark (0.2 eV and 25%, with differences under 50% off and 85% right in sign). Trends between faces are barely tested. No measured case had a halogen, a precursor or a large ligand, or was on Mo or a compound. In all 26 whole reactions that were checked against tabulated enthalpies (of metal halides, carbonyls and RuO₄), all four methods put the way from the gaseous precursor to the film too far uphill, by a mean 1.6 to 1.9 eV a molecule (47% to 57% of the mean size). Their spread doesn't show this error, and how it's shared among the steps is unknown."], "members": [{"member": "Mo(110)", "note": "MoH2(cyclo[CCHCHCHCH])(Cp)* has a ring that lies on the slab, and holds its Mo by only one carbon, so it's well on the way to splitting.", "rev-vdW-DF2": 0.12, "r²SCAN+rVV10": 0.05, "optB88-vdW": 0.08, "RPBE": -0.04}, {"member": "Mo(111)", "note": "MoH2(cyclo[CCHCHCHCH])(Cp)* has a ring that lies on the slab, and holds its Mo by only one carbon, so it's well on the way to splitting.", "rev-vdW-DF2": -0.23, "r²SCAN+rVV10": -0.26, "optB88-vdW": -0.21, "RPBE": -0.6}, {"member": "Mo(321)", "note": "MoH2(cyclo[CCHCHCHCH])(Cp)* has a ring that lies on the slab, and holds its Mo by only one carbon, so it's well on the way to splitting.", "rev-vdW-DF2": -0.49, "r²SCAN+rVV10": -0.56, "optB88-vdW": -0.56, "RPBE": -0.9}, {"member": "Mo₃Si(110)", "rev-vdW-DF2": -0.11, "r²SCAN+rVV10": -0.05, "optB88-vdW": -0.02, "RPBE": -0.03}, {"member": "Mo₅Si₃(110)", "rev-vdW-DF2": -0.87, "r²SCAN+rVV10": -1.06, "optB88-vdW": -0.86, "RPBE": -1.23}, {"member": "hexagonal MoSi₂(10-11)", "rev-vdW-DF2": -0.76, "r²SCAN+rVV10": -0.82, "optB88-vdW": -0.75, "RPBE": -0.76}, {"member": "tetragonal MoSi₂(110)", "note": "MoH2(cyclo[CCHCHCHCH])(Cp)* has a ring that lies on the slab, and holds its Mo by only one carbon, so it's well on the way to splitting.", "rev-vdW-DF2": 0.48, "r²SCAN+rVV10": 0.37, "optB88-vdW": 0.51, "RPBE": 0.51}, {"member": "tetragonal MoSi₂(112)", "rev-vdW-DF2": -0.37, "r²SCAN+rVV10": -0.39, "optB88-vdW": -0.17, "RPBE": -0.43}, {"member": "β-Mo₂N(001)", "note": "MoH2(cyclo[CCHCHCHCH])(Cp)* has a ring that lies on the slab, and holds its Mo by only one carbon, so it's well on the way to splitting.", "rev-vdW-DF2": -0.32, "r²SCAN+rVV10": -0.32, "optB88-vdW": -0.31, "RPBE": -0.47}], "agreement": {"margin": 0.05, "all methods but RPBE": {"on_each_member's_sign": {"agree": 7, "disagree": 0, "too_close_to_tell": 2}, "on_each_pair's_order": {"agree": 34, "disagree": 1, "too_close_to_tell": 1}}, "all methods": {"on_each_member's_sign": {"agree": 7, "disagree": 0, "too_close_to_tell": 2}, "on_each_pair's_order": {"agree": 31, "disagree": 4, "too_close_to_tell": 1}}, "r²SCAN+rVV10 against rev-vdW-DF2": {"on_each_member's_sign": {"agree": 7, "disagree": 0, "too_close_to_tell": 2}, "on_each_pair's_order": {"agree": 35, "disagree": 0, "too_close_to_tell": 1}, "mean_difference": -0.0544, "mean_absolute_difference_as_percent_of_the_mean_size": 16.3, "mean_absolute_difference_in_changes_between_members_as_percent_of_their_mean_size": 16.4}, "optB88-vdW against rev-vdW-DF2": {"on_each_member's_sign": {"agree": 8, "disagree": 0, "too_close_to_tell": 1}, "on_each_pair's_order": {"agree": 34, "disagree": 0, "too_close_to_tell": 2}, "mean_difference": 0.0289, "mean_absolute_difference_as_percent_of_the_mean_size": 12.8, "mean_absolute_difference_in_changes_between_members_as_percent_of_their_mean_size": 17.0}, "RPBE against rev-vdW-DF2": {"on_each_member's_sign": {"agree": 7, "disagree": 0, "too_close_to_tell": 2}, "on_each_pair's_order": {"agree": 31, "disagree": 3, "too_close_to_tell": 2}, "mean_difference": -0.156, "mean_absolute_difference_as_percent_of_the_mean_size": 43.2, "mean_absolute_difference_in_changes_between_members_as_percent_of_their_mean_size": 44.5}}}, {"quantity": "the barrier, as the rise from the reactants to the highest of them, the top and the products, in eV", "methods_and_checks": ["Plane-wave PAW DFT. rev-vdW-DF2 made the structures and vibrations, from starts that learned potentials proposed, and r²SCAN+rVV10, optB88-vdW and RPBE are single points on those structures. optB88-vdW is close kin to rev-vdW-DF2, so their agreement shows little, and RPBE has no dispersion, so it binds large fragments too weakly. A star marks what is adsorbed. Each fragment is alone in its cell on a clean face, where a film that grows is crowded and rough. Energies are electronic, with no zero-point energy unless they say so. Against 15 barriers of small molecules on Ru, Rh, Ir and NiAl, derived from measurements (three are those of functionals that match molecular beams, one of them RPBE), the mean absolute error was 0.41 eV (46% of the mean size) in rev-vdW-DF2, 0.50 (55%) in r²SCAN+rVV10, 0.35 (39%) in optB88-vdW and 0.16 (18%) in RPBE. On average rev-vdW-DF2 put the 7 from the gas 0.56 eV (77%) too low, the 5 splittings on the surface 0.29 eV (31%) too low and the 3 recombinations 0.28 eV (22%) too high. In rev-vdW-DF2, 29 differences between them of over 0.2 eV (0.87 on average) were 58% off, and 86% had the right sign. So rev-vdW-DF2 missed our pass mark (0.2 eV and 25%, with differences under 50% off and 85% right in sign). RPBE met it. Trends between faces are barely tested. No measured case had a halogen, a precursor or a large ligand, or was on Mo or a silicide. In all 26 whole reactions that were checked against tabulated enthalpies (of metal halides, carbonyls and RuO₄), all four methods put the way from the gaseous precursor to the film too far uphill, by a mean 1.6 to 1.9 eV a molecule (47% to 57% of the mean size). Their spread doesn't show this error, and how it's shared among the steps is unknown."], "members": [{"member": "Mo(110)", "note": "MoH2(cyclo[CCHCHCHCH])(Cp)* has a ring that lies on the slab, and holds its Mo by only one carbon, so it's well on the way to splitting.", "rev-vdW-DF2": 0.75, "r²SCAN+rVV10": 0.81, "optB88-vdW": 0.75, "RPBE": 0.79}, {"member": "Mo(111)", "note": "MoH2(cyclo[CCHCHCHCH])(Cp)* has a ring that lies on the slab, and holds its Mo by only one carbon, so it's well on the way to splitting.", "rev-vdW-DF2": 0.5, "r²SCAN+rVV10": 0.58, "optB88-vdW": 0.47, "RPBE": 0.47}, {"member": "Mo(321)", "note": "MoH2(cyclo[CCHCHCHCH])(Cp)* has a ring that lies on the slab, and holds its Mo by only one carbon, so it's well on the way to splitting.", "rev-vdW-DF2": 0.47, "r²SCAN+rVV10": 0.46, "optB88-vdW": 0.44, "RPBE": 0.3}, {"member": "Mo₃Si(110)", "rev-vdW-DF2": 0.8, "r²SCAN+rVV10": 0.86, "optB88-vdW": 0.76, "RPBE": 0.67}, {"member": "Mo₅Si₃(110)", "rev-vdW-DF2": 0.5, "r²SCAN+rVV10": 0.4, "optB88-vdW": 0.45, "RPBE": 0.08}, {"member": "hexagonal MoSi₂(10-11)", "rev-vdW-DF2": 0.29, "r²SCAN+rVV10": 0.29, "optB88-vdW": 0.26, "RPBE": 0.19}, {"member": "tetragonal MoSi₂(110)", "note": "MoH2(cyclo[CCHCHCHCH])(Cp)* has a ring that lies on the slab, and holds its Mo by only one carbon, so it's well on the way to splitting.", "rev-vdW-DF2": 1.71, "r²SCAN+rVV10": 1.75, "optB88-vdW": 1.59, "RPBE": 1.54}, {"member": "tetragonal MoSi₂(112)", "note": "On the lowest proposed path DFT found no saddle, and its products relaxed straight back to the reactants. The path may rise further, so the barrier is a lower bound for it. ", "rev-vdW-DF2": 1.09, "r²SCAN+rVV10": 1.03, "optB88-vdW": 1.11, "RPBE": 0.92}, {"member": "β-Mo₂N(001)", "note": "MoH2(cyclo[CCHCHCHCH])(Cp)* has a ring that lies on the slab, and holds its Mo by only one carbon, so it's well on the way to splitting.", "rev-vdW-DF2": 0.21, "r²SCAN+rVV10": 0.21, "optB88-vdW": 0.16, "RPBE": 0.09}], "agreement": {"margin": 0.05, "all methods but RPBE": {"on_each_member's_sign": {"agree": 9, "disagree": 0}, "on_each_pair's_order": {"agree": 32, "disagree": 0, "too_close_to_tell": 4}}, "all methods": {"on_each_member's_sign": {"agree": 9, "disagree": 0}, "on_each_pair's_order": {"agree": 30, "disagree": 1, "too_close_to_tell": 5}}, "r²SCAN+rVV10 against rev-vdW-DF2": {"on_each_member's_sign": {"agree": 9, "disagree": 0}, "on_each_pair's_order": {"agree": 32, "disagree": 0, "too_close_to_tell": 4}, "mean_difference": 0.00778, "mean_absolute_difference_as_percent_of_the_mean_size": 6.5, "mean_absolute_difference_in_changes_between_members_as_percent_of_their_mean_size": 13.5}, "optB88-vdW against rev-vdW-DF2": {"on_each_member's_sign": {"agree": 9, "disagree": 0}, "on_each_pair's_order": {"agree": 32, "disagree": 0, "too_close_to_tell": 4}, "mean_difference": -0.0367, "mean_absolute_difference_as_percent_of_the_mean_size": 5.9, "mean_absolute_difference_in_changes_between_members_as_percent_of_their_mean_size": 8.2}, "RPBE against rev-vdW-DF2": {"on_each_member's_sign": {"agree": 9, "disagree": 0}, "on_each_pair's_order": {"agree": 30, "disagree": 1, "too_close_to_tell": 5}, "mean_difference": -0.141, "mean_absolute_difference_as_percent_of_the_mean_size": 21.4, "mean_absolute_difference_in_changes_between_members_as_percent_of_their_mean_size": 26.3}}}]}